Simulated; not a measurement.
{"formula": "CeOs4P12", "space_group": "Im-3", "property": "lattice thermal conductivity", "of": {"temperature_K": 600}, "method": {"name": "the phonons' Boltzmann equation with three-phonon, four-phonon and isotope scattering but none by spins, and wave-like tunnelling between branches, on forces from r²SCAN", "program": "The DFT code, phono3py 4.13 and FourPhonon 1.3, with our own scripts for the force constants", "known_error": "In our test of r²SCAN near 300 K on 44 crystals that are bonded in three dimensions, it lay typically 13% above single crystals' measured values and 50% above polycrystals', and one in ten was off by a factor of 2. None of those was a metal or a magnet, or held hydrogen."}, "notes": ["The crystal is taken as perfectly ordered, and any mixing of its elements on one kind of site, as in a solid solution, would usually lower the conductivity, and greatly if their masses differ widely.", "The conductivity is a mean over directions, for the perfect lattice as it is at 0 K, whether or not that survives to this temperature.", "The force constants were fitted to the forces in 26 randomly displaced supercells, without the long-range forces of Born charges, for which the crystal's gap in r²SCAN is too narrow.", "The forces are those of the antiferromagnetic state that was calculated, at 0 K. Heat that the spins carry is left out, and so is their scattering of phonons. That scattering would lower the lattice's part, above all where the spins are disordered. In our test at 300 K, MnF₂, MnO and MnTe, and NiO and Fe₂O₃ with a U, came out at 0.7 to 1.4 times their measured conductivities, but Cr₂O₃ at 3.4 times.", "The strongest bonds set the cubic forces' share, which says little of a loosely held atom.", "The carriers' medians are weighted by the heat that each mode carries, and that of the free path needn't be the product of the other two. These medians follow whichever modes still carry the heat, so more scattering can raise them.", "Branches are counted from the lowest at each wavevector.", "The phonons' mesh has 343 wavevectors, and a listed mode's share of the heat is that of all its equivalent wavevectors together. The modes nearest Γ also stand for the longer waves that the mesh misses, so their shares, and those of the lowest frequencies, depend on the mesh.", "Tunnelling between branches is in the conductivity, and is left out of the shares of the heat and of the medians.", "The heat capacity and the diffusivity too are the vibrations' alone.", "Wavevectors q are in the reciprocal axes of the conventional cell.", "The values leave out spin–orbit coupling.", "The remaining notes are on the crystal's structure and ground state.", "r²SCAN leaves the 4f electron of trivalent Ce at the Fermi level, which can make an insulator a metal. A partly filled 4f shell has several states in r²SCAN, and a calculation can end in one that is up to 0.1 eV per atom above the lowest.", "In our tests on intermetallic compounds and pnictides of trivalent Ce, HSE06 closed so narrow a gap in about half, and widened it in most others. So the gap in r²SCAN can be too wide as well as too narrow, and the crystal may be a metal.", "r²SCAN can choose the wrong magnetic order, or give one to a crystal that really has none."], "caution": "The crystal's structure or ground state is in some doubt; see the notes after the results.", "structure": {"cell": {"a": 8.09}, "sites": [["Ce", "2a", 0, 0, 0], ["Os", "8c", 0.25, 0.25, 0.25], ["P", "24g", 0, 0.1432, 0.3557]], "relaxed_in": "r²SCAN", "starting_structure": "a calculated one from the Materials Project"}, "values": {"conductivity_W_per_m_K": 8.7, "isotopically_pure_conductivity_W_per_m_K": 8.7, "conductivity_in_100_nm_grains_W_per_m_K": 4.9, "frequency_below_which_heat_is_carried_in_100_nm_grains_cm-1": {"50%": 106, "90%": 247}, "percent_of_heat_by_the_lowest_three_branches_in_100_nm_grains": 39, "lattice_thermal_diffusivity_mm2_per_s": 3.4, "isochoric_heat_capacity_MJ_per_m3_K": 2.54, "heat_carriers": {"median_free_path_nm": 63, "median_speed_km_per_s": 3.5, "median_lifetime_ps": 19, "percent_of_heat_capacity_that_carries_half_the_heat": 0.57}, "frequency_below_which_heat_is_carried_cm-1": {"50%": 56, "90%": 151}, "percent_of_heat_by_frequency_cm-1": {"0 to 50": 26, "50 to 100": 37, "100 to 150": 26, "150 to 200": 5, "200 to 250": 0, "250 to 300": 1, "over 300": 4}, "percent_of_heat_by_branch": {"1": 25, "2": 17, "3": 19, "4": 4, "5": 6, "6": 8, "7 to 51": 21}, "modes_that_carry_the_most_heat": [{"branch": 3, "at": "q = (1/7, 1/7, 0)", "equivalent_wavevectors": 12, "frequency_cm-1": 54, "speed_km_per_s": 5.8, "lifetime_ps": 41, "percent_of_heat": 16.3}, {"branch": 1, "at": "q = (1/7, 1/7, 0)", "equivalent_wavevectors": 12, "frequency_cm-1": 33, "speed_km_per_s": 3.8, "lifetime_ps": 84, "percent_of_heat": 14.1}, {"branch": 2, "at": "q = (1/7, 1/7, 0)", "equivalent_wavevectors": 12, "frequency_cm-1": 34, "speed_km_per_s": 4.0, "lifetime_ps": 39, "percent_of_heat": 7.1}, {"branch": 1, "at": "q = (2/7, 1/7, 1/7)", "equivalent_wavevectors": 24, "frequency_cm-1": 55, "speed_km_per_s": 3.4, "lifetime_ps": 25, "percent_of_heat": 4.9}, {"branch": 2, "at": "q = (2/7, 1/7, 1/7)", "equivalent_wavevectors": 24, "frequency_cm-1": 56, "speed_km_per_s": 3.5, "lifetime_ps": 20, "percent_of_heat": 4.1}, {"branch": 2, "at": "q = (2/7, 0, 0)", "equivalent_wavevectors": 6, "frequency_cm-1": 46, "speed_km_per_s": 3.5, "lifetime_ps": 42, "percent_of_heat": 2.5}, {"branch": 1, "at": "q = (2/7, 0, 0)", "equivalent_wavevectors": 6, "frequency_cm-1": 45, "speed_km_per_s": 3.6, "lifetime_ps": 39, "percent_of_heat": 2.4}, {"branch": 6, "at": "q = (2/7, 1/7, 1/7)", "equivalent_wavevectors": 24, "frequency_cm-1": 103, "speed_km_per_s": 4.0, "lifetime_ps": 8.8, "percent_of_heat": 2.0}], "heat_capacity_weighted_anharmonic_linewidth_percent_of_frequency": 0.85, "cubic_forces_at_classical_thermal_displacements_percent_of_harmonic": 17, "four_phonon_percent_of_heat_carrying_phonons_scattering": 6, "tunnelling_percent_of_conductivity": 3}, "ground_state": {"method": "r²SCAN", "program": "dft", "energy_above_hull_meV_per_atom": 0, "magnetic_order": "antiferromagnetic"}, "notes_on_the_results": {"notes": ["The conductivity would be 7% higher without four-phonon scattering, and 1% higher in the relaxation-time approximation.", "Our own correction for the longest sound waves, which phono3py's mesh samples poorly, gives 18% of the conductivity.", "The grains' walls are taken to scatter every phonon. The conductivity in grains includes 0.25 W/(m K) of tunnelling, which was calculated again with the walls' scattering added to the modes' widths.", "By the fitted force constants, the lowest optical mode at Γ is 82 cm⁻¹, with 85% of its kinetic energy on Ce; and the lowest mode of the waves that double the cell, at N, is 74 cm⁻¹, moving the atoms mostly across the wavevector, with 91% of its kinetic energy on Ce. A mode can be low because its atoms are heavy, so these shares needn't show which atom is held most loosely.", "A separate calculation of its harmonic spectrum, by frozen waves, found no imaginary mode at its own wavevectors.", "The remaining notes are on the crystal's structure and ground state.", "The ground state's band edges weren't searched for again with spin–orbit coupling, so its gap with that may be too wide."]}, "run_times": {"this_property": ["Drawing of randomly displaced supercells: 2 s on 4 vCPUs (AMD EPYC).", "r²SCAN single point, 30 runs (spin-polarised): from 1.9 min (102 atoms, 18 k-points) to 10 min (170 atoms, 12 k-points) on 16 vCPUs, summing to 2.3 h.", "phono3py and FourPhonon, phonon Boltzmann transport with three-phonon scattering and randomly sampled four-phonon processes, after a fit of force constants to given forces (17 atoms, 343 three-phonon q-points): 99 s on 16 vCPUs (AMD EPYC).", "Together these used 37 vCPU-hours."]}}